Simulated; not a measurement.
{"formula": "(H6IO6)(HSO4)", "space_group": "P-1", "property": "electric field gradients and quadrupole couplings", "method": {"name": "r²SCAN+rVV10", "program": "dft", "known_error": "In our tests on 74 crystals, 83 quadrupole couplings of various elements lay typically 10% from the measured ones, and within 25% four times in five, though small ones can be far off."}, "notes": ["The gradients are for atoms at rest. Vzz is the tensor's principal value of largest size. A coupling is the size of eQVzz/h, for the isotope's tabulated quadrupole moment Q (Stone, IAEA, INDC(NDS)-0833, 2021). A site's number counts its element's sites in the structure's order.", "Spin–orbit coupling is left out, which can move the gradients at and beside I. In our tests it moved some heavy elements' by next to nothing, and Bi's in Bi₂Se₃ by over half.", "Our tests had no ²H. Where water or a CH₃, NH₃ or NH₄ group turns, a measured coupling is an average, and can be far smaller.", "The remaining notes are on the crystal's structure and ground state.", "In a crystal of molecules, the gap in r²SCAN+rVV10 was typically 35 to 45% narrower than by G₀W₀ in our tests."], "caution": "Some of these results are doubtful; see the notes after them.", "structure": {"cell": {"a": 5.677, "b": 5.735, "c": 11.907, "alpha": 87.38, "beta": 86.91, "gamma": 74.36}, "sites": [["H", "2i", 0.0428, 0.3212, 0.3714], ["H", "2i", 0.0513, 0.2441, 0.1518], ["H", "2i", 0.1535, 0.1614, 0.6542], ["H", "2i", 0.2734, 0.6662, 0.094], ["H", "2i", 0.3533, 0.0708, 0.8974], ["H", "2i", 0.4218, 0.7869, 0.4444], ["H", "2i", 0.5103, 0.3144, 0.3592], ["S", "2i", 0.3667, 0.435, 0.7478], ["I", "1a", 0, 0, 0], ["I", "1b", 0, 0, 0.5], ["O", "2i", 0.0001, 0.8901, 0.3546], ["O", "2i", 0.1054, 0.6891, 0.0688], ["O", "2i", 0.116, 0.5892, 0.7422], ["O", "2i", 0.134, 0.2472, 0.4395], ["O", "2i", 0.1684, 0.13, 0.1019], ["O", "2i", 0.289, 0.9272, 0.9073], ["O", "2i", 0.324, 0.8013, 0.518], ["O", "2i", 0.4043, 0.2375, 0.6674], ["O", "2i", 0.4366, 0.3473, 0.8602], ["O", "2i", 0.4528, 0.4111, 0.2904]], "relaxed_in": "r²SCAN+rVV10", "starting_structure": "a measured one from the Crystallography Open Database"}, "values": {"sites": {"H1": {"Vzz_1e21_V_per_m2": 2.82, "asymmetry": 0.16, "isotope": "2H", "quadrupole_coupling_size_MHz": 0.195, "highest_NQR_line_MHz": 0.154}, "H2": {"Vzz_1e21_V_per_m2": 3.17, "asymmetry": 0.16, "isotope": "2H", "quadrupole_coupling_size_MHz": 0.219, "highest_NQR_line_MHz": 0.173}, "H3": {"Vzz_1e21_V_per_m2": 2.66, "asymmetry": 0.19, "isotope": "2H", "quadrupole_coupling_size_MHz": 0.184, "highest_NQR_line_MHz": 0.146}, "H4": {"Vzz_1e21_V_per_m2": 3.26, "asymmetry": 0.16, "isotope": "2H", "quadrupole_coupling_size_MHz": 0.225, "highest_NQR_line_MHz": 0.178}, "H5": {"Vzz_1e21_V_per_m2": 3.31, "asymmetry": 0.13, "isotope": "2H", "quadrupole_coupling_size_MHz": 0.229, "highest_NQR_line_MHz": 0.179}, "H6": {"Vzz_1e21_V_per_m2": 2.63, "asymmetry": 0.15, "isotope": "2H", "quadrupole_coupling_size_MHz": 0.182, "highest_NQR_line_MHz": 0.143}, "H7": {"Vzz_1e21_V_per_m2": 3.29, "asymmetry": 0.13, "isotope": "2H", "quadrupole_coupling_size_MHz": 0.227, "highest_NQR_line_MHz": 0.178}, "S": {"Vzz_1e21_V_per_m2": 4.52, "asymmetry": 0.57, "isotope": "33S", "quadrupole_coupling_size_MHz": 7.58, "highest_NQR_line_MHz": 3.99}, "I1": {"Vzz_1e21_V_per_m2": -4.57, "asymmetry": 0.48, "Vzz_axis": "at 44° to its shortest bond (to O)", "isotope": "127I", "quadrupole_coupling_size_MHz": 76.1, "highest_NQR_line_MHz": 21.9}, "I2": {"Vzz_1e21_V_per_m2": 7.71, "asymmetry": 0.3, "Vzz_axis": "towards a neighbouring O", "isotope": "127I", "quadrupole_coupling_size_MHz": 128, "highest_NQR_line_MHz": 37.8}, "O1": {"Vzz_1e21_V_per_m2": 14.8, "asymmetry": 1.0, "isotope": "17O", "quadrupole_coupling_size_MHz": 9.14, "highest_NQR_line_MHz": 2.42}, "O2": {"Vzz_1e21_V_per_m2": -15.1, "asymmetry": 0.91, "isotope": "17O", "quadrupole_coupling_size_MHz": 9.32, "highest_NQR_line_MHz": 2.5}, "O3": {"Vzz_1e21_V_per_m2": 13.3, "asymmetry": 0.15, "isotope": "17O", "quadrupole_coupling_size_MHz": 8.26, "highest_NQR_line_MHz": 2.47}, "O4": {"Vzz_1e21_V_per_m2": -14.8, "asymmetry": 0.94, "isotope": "17O", "quadrupole_coupling_size_MHz": 9.18, "highest_NQR_line_MHz": 2.45}, "O5": {"Vzz_1e21_V_per_m2": -15.1, "asymmetry": 0.91, "isotope": "17O", "quadrupole_coupling_size_MHz": 9.34, "highest_NQR_line_MHz": 2.51}, "O6": {"Vzz_1e21_V_per_m2": -14.9, "asymmetry": 0.91, "isotope": "17O", "quadrupole_coupling_size_MHz": 9.23, "highest_NQR_line_MHz": 2.48}, "O7": {"Vzz_1e21_V_per_m2": -14.3, "asymmetry": 0.89, "isotope": "17O", "quadrupole_coupling_size_MHz": 8.88, "highest_NQR_line_MHz": 2.39}, "O8": {"Vzz_1e21_V_per_m2": 13.4, "asymmetry": 0.32, "isotope": "17O", "quadrupole_coupling_size_MHz": 8.31, "highest_NQR_line_MHz": 2.44}, "O9": {"Vzz_1e21_V_per_m2": 13.0, "asymmetry": 0.25, "isotope": "17O", "quadrupole_coupling_size_MHz": 8.03, "highest_NQR_line_MHz": 2.38}, "O10": {"Vzz_1e21_V_per_m2": 15.1, "asymmetry": 0.95, "isotope": "17O", "quadrupole_coupling_size_MHz": 9.38, "highest_NQR_line_MHz": 2.5}}}, "ground_state": {"method": "r²SCAN+rVV10", "program": "dft", "energy_above_hull_meV_per_atom": 37, "magnetic_order": "none"}, "notes_on_the_results": {"notes": ["By Löwdin's projections, I1's p orbital along the axis of Vzz holds 0.84 electrons, and the two across it 0.80 each on average; I2's p orbital along the axis of Vzz holds 0.81 electrons, and the two across it 0.81 each on average. These counts move charge from anions to cations, so they compare only between sites with like neighbours, and to about 0.03 electron. In our tests an imbalance of under 0.2 electron followed the gradient poorly.", "Where the asymmetry is near 1, Vzz's sign and axis say little.", "The remaining notes are on the crystal's structure and ground state.", "Its volume ends 5% smaller than in the measured structure from which it began. The calculation leaves out thermal and zero-point expansion."]}, "run_times": {"this_property": ["r²SCAN+rVV10 single point with electric field gradients (38 atoms, 112 k-points): 21 s on 16 vCPUs (Intel Xeon).", "r²SCAN+rVV10 single point (38 atoms, 112 k-points): 39 s on 16 vCPUs (Intel Xeon).", "Together these used 16 vCPU-minutes."]}}